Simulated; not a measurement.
{"step": "Ru(C6H6)* + O* → Ru* + cyclo[CH(O)CHCHCHCHCH]*", "abbreviations": {"C6H6": "benzene, C6H6"}, "face": "Ru(10-11)", "about": "Part of a network of reactions for the thermal atomic layer deposition of Ru on itself. The slab was cut from the crystal at rev-vdW-DF2's lattice (a = 2.711, c = 4.276 Å), and is 6.5 Å thick, with its lowest 50% of atoms held. In rev-vdW-DF2 its surface energy is 10% above that of the lowest face that was tried, (0001). In rev-vdW-DF2's tests of this slab with Cl, CO and an adatom, a finer k-mesh than the energies' moved an energy of adsorption by up to 0.02 eV (1.0%), a wider cell (where the site was the same) by 0.008 eV (0.4%), and more held layers by 0.09 eV (4.8%), where the percentages are of those energies' mean size.", "method": "Plane-wave PAW DFT in our DFT code. rev-vdW-DF2 made the structures and vibrations, from starts that learned potentials proposed, and r²SCAN+rVV10, optB88-vdW and RPBE are single points on those structures. optB88-vdW is close kin to rev-vdW-DF2, so their agreement shows little, and RPBE has no dispersion, so it binds large fragments too weakly. A star marks what is adsorbed. Each fragment is alone in its cell on a clean face, where a film that grows is crowded and rough. Energies are electronic, with no zero-point energy unless they say so. The slab is Ru56, with its lowest 28 atoms held, in a cell of 0.93 nm² by 25 Å, with a dipole correction. Its k-mesh is 2×2 shifted for structures and 3×3 for energies, which are extrapolated from a Gaussian smearing of 0.2 eV. Each energy had a search for lower electronic states. rev-vdW-DF2's also tested for a magnet, and the other methods have spin only where it found one. Wavenumbers are with the slab held still, so by the reduced mass the stretch of a bond to one of its atoms is too low, by up to about half where that atom is much the lighter. Reactants and products are each at their lowest found, and apart, from runs that aren't among those timed here. Atoms count as bonded within 1.22 times the sum of their covalent radii plus 0.1 Å, and hollows of different stacking aren't told apart.", "search": "The learned potential PET-MAD began 64 scans, and refined the lowest. Another learned potential climbed from 32 copies of the lowest tops. DFT tried 2 of the lowest paths, and a lower one may exist. Moves between sites and conformers are taken to be faster than the step. One calculator jumped between all these structures, which is the likely cause of any warning on its trajectory's energy.", "known_errors": ["Against 15 barriers of small molecules on Ru, Rh, Ir and NiAl, derived from measurements (three are those of functionals that match molecular beams, one of them RPBE), the mean absolute error was 0.41 eV (46% of the mean size) in rev-vdW-DF2, 0.50 (55%) in r²SCAN+rVV10, 0.35 (39%) in optB88-vdW and 0.16 (18%) in RPBE. On average rev-vdW-DF2 put the 7 from the gas 0.56 eV (77%) too low, the 5 splittings on the surface 0.29 eV (31%) too low and the 3 recombinations 0.28 eV (22%) too high. In rev-vdW-DF2, 29 differences between them of over 0.2 eV (0.87 on average) were 58% off, and 86% had the right sign. So rev-vdW-DF2 missed our pass mark (0.2 eV and 25%, with differences under 50% off and 85% right in sign). RPBE met it. Trends between faces are barely tested. No measured case had a halogen, a precursor or a large ligand, or was on Mo or a silicide.", "In all 26 whole reactions that were checked against tabulated enthalpies (of metal halides, carbonyls and RuO₄), all four methods put the way from the gaseous precursor to the film too far uphill, by a mean 1.6 to 1.9 eV a molecule (47% to 57% of the mean size). Their spread doesn't show this error, and how it's shared among the steps is unknown.", "A random 162 steps were searched again on PET-MAD alone, about three times as hard and from another seed. In rev-vdW-DF2 its top was over 0.1 eV lower (about 14% of a typical barrier) in 24, and that much higher in 11. Only 10 of the lower ones were converged saddles that lead to the products, and those were at most 0.5 eV lower.", "As a test of the program alone, VASP made r²SCAN+rVV10 single points on the same structures for 1099 steps of smaller fragments without spin. Its barriers differed from our DFT code's by a mean 0.004 eV (0.6% of their mean size), and by at most 0.03."], "outcome": "The top is a saddle that was converged on DFT's forces, with a negative curvature along its mode. DFT relaxations from its two sides gave the structures before and after it. Those could stop at 0.05 eV/Å, so either may be a shelf and no true minimum. It's the highest point of a path of several stages, not all of which DFT followed.", "top_above_the_reactants_eV": {"rev-vdW-DF2": 2.28, "r²SCAN+rVV10": 2.43, "optB88-vdW": 2.14, "RPBE": 2.07, "range": "0.36 eV, 16% of their mean size (0.29 eV without RPBE)"}, "reaction_energy_eV": {"rev-vdW-DF2": 0.76, "r²SCAN+rVV10": 0.8, "optB88-vdW": 0.69, "RPBE": 0.72, "range": "0.11 eV, 15% of their mean size (0.11 eV without RPBE)", "signs": "agree"}, "rates": {"about": "By transition-state theory, at kT/h over the highest in free energy of the top and the two sides, with no tunnelling, diffusion or count of equivalent paths. Where two fragments meet, a constant is per site, and is to be multiplied by both coverages. The adsorbate's atoms vibrate harmonically on a rigid slab, with imaginary modes and those under 50 cm⁻¹ raised to that, which understates the entropy of what is loosely bound.", "°C": [200, 300, 400], "forward": {"rev-vdW-DF2_zero_point_change_to_the_top_eV": 0.04, "rev-vdW-DF2_prefactor_over_the_top_at_300_°C_per_s": "1.9e+13", "log10_rate_constant_per_s": {"rev-vdW-DF2": [-11.6, -7.2, -4.1], "r²SCAN+rVV10": [-13.1, -8.4, -5.2], "optB88-vdW": [-10.0, -5.9, -3.0], "RPBE": [-9.3, -5.3, -2.5], "range": [3.8, 3.1, 2.7], "range_without_RPBE": [3.1, 2.5, 2.2]}}, "backward": {"rev-vdW-DF2_zero_point_change_to_the_top_eV": -0.05, "rev-vdW-DF2_prefactor_over_the_top_at_300_°C_per_s": "1.9e+13", "log10_rate_constant_per_s": {"rev-vdW-DF2": [-2.5, 0.3, 2.3], "r²SCAN+rVV10": [-3.5, -0.5, 1.6], "optB88-vdW": [-1.7, 1.0, 2.9], "RPBE": [-0.7, 1.8, 3.6], "range": [2.8, 2.3, 2.0], "range_without_RPBE": [1.8, 1.5, 1.3]}}}, "in_rev-vdW-DF2": {"apart": {"Ru(C6H6)*": "Ru to 4 Ru; C to 1 Ru (×5)", "O*": "O to 3 Ru", "Ru*": "Ru to 4 Ru", "cyclo[CH(O)CHCHCHCHCH]*": "O to 2 Ru; C to 1 Ru (×5)"}, "along_the_path": {"before": {"eV_against_the_top_on_the_structures_mesh": -1.44, "parting_Ru1–C8_Å": 2.11, "forming_C10–O14_Å": 3.02, "bonded": "Ru to 4 Ru; C to 2 Ru; C to 1 Ru (×2); O to 2 Ru"}, "top": {"eV_against_the_top_on_the_structures_mesh": 0.0, "parting_Ru1–C8_Å": 2.15, "forming_C10–O14_Å": 1.98, "bonded": "Ru to 4 Ru; C to 1 Ru (×3); O to 1 Ru"}, "after": {"eV_against_the_top_on_the_structures_mesh": -0.4, "parting_Ru1–C8_Å": 2.15, "forming_C10–O14_Å": 1.48, "bonded": "Ru to 4 Ru; C to 1 Ru (×3); O to 1 Ru"}}, "at_the_top": {"bonds_to_the_slab_Å": {"Ru1–Ru(s)": [2.36, 2.48, 2.54, 2.62], "C2–Ru(s)": [2.26], "C4–Ru(s)": [2.23], "C12–Ru(s)": [2.27], "O14–Ru(s)": [1.99]}, "own_bonds_Å": {"C2–C4": 1.45, "C4–C6": 1.45, "Ru1–C8": 2.15, "C6–C8": 1.43, "C8–C10": 1.46, "C2–C12": 1.44, "C10–C12": 1.44, "Ru1–O14": 2.04}, "bader_charge_e": -0.6, "bader_charges_e": {"Ru1": 0.33, "C2": -0.12, "C4": -0.13, "C6": -0.07, "C8": -0.14, "C10": 0.11, "C12": -0.11, "O14": -0.8}, "work_function_eV": {"clean": 5.2, "with_it": 4.12}, "d_band_centre_of_the_bonded_atoms_when_clean_eV": -1.38, "largest_move_of_a_slab_atom_Å": 0.17, "wavenumbers_cm-1": "372i 62 88 108 139 167 189 201 247 325 338 422 457 474 537 555 615 668 728 796 840 856 874 925 935 953 999 1079 1107 1131 1286 1296 1357 1375 1395 1412 2922 3026 3041 3050 3080 3085", "structure_Å": "Ru1 0.00 0.00 1.44; C2 3.81 -0.79 2.07; H3 4.88 -1.00 2.17; C4 2.89 -1.91 2.15; H5 3.30 -2.90 2.42; C6 1.55 -1.66 2.62; H7 0.92 -2.52 2.84; C8 1.19 -0.39 3.19; H9 0.46 -0.37 4.01; C10 2.07 0.75 3.00; H11 1.99 1.58 3.70; C12 3.34 0.55 2.35; H13 4.10 1.32 2.53; O14 0.89 1.80 1.80; Ru(s) 1.08 -1.30 -0.20; Ru(s) 1.10 1.63 -0.17; Ru(s) -1.62 -1.28 0.06; Ru(s) -1.57 1.56 0.04; Ru(s) 3.38 0.23 0.10; Ru(s) 3.32 -2.57 0.06"}}, "notes_on_the_results": {"doubts": ["Ru(C6H6)* has a ring that lies on the slab, and holds its Ru by only one carbon, so it's well on the way to splitting."]}, "run_times": ["a search for a fragment's poses with the learned potential PET-MAD (69 atoms): 784 s on 16 vCPUs (Intel Xeon).", "a search for a step's saddles with the learned potential PET-MAD (70 atoms): 2,726 s on 16 vCPUs (Intel Xeon).", "rev-vdW-DF2 search for a saddle and its ends in our DFT code, with the learned potential PET-MAD choosing the steps (70 atoms): 1,390 s on 16 vCPUs (Intel Xeon).", "rev-vdW-DF2 relaxation of a slab in our DFT code (56 atoms): 27 s on 16 vCPUs (AMD EPYC).", "rev-vdW-DF2 single point on a slab in our DFT code, with a search for lower electronic states, 3 runs (56 to 70 atoms): 19 to 515 s each on 16 vCPUs (AMD EPYC).", "r²SCAN+rVV10 single point on a slab in our DFT code, with a search for lower electronic states, 2 runs (56 to 70 atoms): 107 to 185 s each on 16 vCPUs (AMD EPYC).", "optB88-vdW single point on a slab in our DFT code, with a search for lower electronic states, 2 runs (56 to 70 atoms): 34 to 68 s each on 16 vCPUs (AMD EPYC, Intel Xeon).", "RPBE single point on a slab in our DFT code, with a search for lower electronic states, 2 runs (56 to 70 atoms): 29 to 125 s each on 16 vCPUs (AMD EPYC, Intel Xeon).", "searches for saddles and their ends with a learned potential, and not DFT (70 atoms): 26 s on one shared H100.", "rev-vdW-DF2 force constants of an adsorbate by finite differences in our DFT code, 3 runs (70 atoms): 370 to 1,212 s each on 16 vCPUs (AMD EPYC, Intel Xeon)."]}